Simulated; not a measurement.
{"title": "HCl breaking the Si–Si chain bond of (*Si)(*SiH)₂Si(CH₃), on Si(110), with one H on each top Si atom", "sort": "cleavage of a chain bond", "process": "chemical etching, by neutral molecules or atoms in a vacuum, with no ions, light or solvent", "equation": "(*Si)(*SiH)₂Si(CH₃) + HCl(g) → (*Si)(*SiH)SiCl(CH₃) + *SiH₂", "notation": "A star marks an atom that is bound to the rest of the solid, a dot a dangling bond, and (g) one molecule or atom in the gas.", "surface": "Si(110), with one H on each top Si atom. On the reacting Si atom, CH₃ took the place of H.", "molecules": ["HCl, hydrogen chloride"], "series": [{"series": "A molecule breaks one of a surface atom's bonds (the proton's relay: none; the surface: Si(110), with one H on each top Si atom; the site: 1; the bond: to *SiH (a chain bond); the atom's end groups: (CH₃); the atom's bonds to the solid: 3)", "what_changes": "the etchant", "here": "HCl"}, {"series": "A molecule breaks one of a surface atom's bonds (the etchant: HCl; the proton's relay: none; the surface: Si(110), with one H on each top Si atom; the site: 1; the bond: to *SiH (a chain bond); the atom's bonds to the solid: 3)", "what_changes": "the atom's end groups", "here": "(CH₃)"}, {"series": "A molecule breaks one of a surface atom's bonds (the etchant: HCl; the proton's relay: none; the atom's end groups: (CH₃); the atom's bonds to the solid: 3; the kind of bond: one to the solid)", "what_changes": "the surface and its site", "here": "Si(110), with one H on each top Si atom; site 1; (*Si)(*SiH)₂Si(CH₃); bond to *SiH (a chain bond)"}], "method": {"slab": "The slab was cut from the bulk crystal, with 5 atomic layers and an H-capped back. The lowest layer and its H are held. For this record DFT relaxed all but the 24 held atoms of the slab's 87 (Si₆₀CH₂₆), in a periodic cell of 11.53 by 10.87 Å at 90° (1.25 nm²) that is 25 Å high. The cell's sides and the held atoms' places were set beforehand, with our DFT code, another plane-wave PAW code.", "dft": "Plane-wave PAW DFT in VASP 6.6.1, with a cutoff of 500 eV, a 2×2 mesh of k-points shifted from Γ by 0.5 and 0.5 of a step, Gaussian smearing of 0.01 eV and a dipole correction. Each gas is one molecule in a box, at the same cutoff. The PAW datasets are VASP's C_GW_new, Cl_h, H_GW and Si, whose projectors are applied in real space on slabs. Structures were converged on r²SCAN+rVV10's own forces, to 0.03 eV/Å unless a doubt says otherwise, by our optimiser, in which a learned potential only chooses the next point. Each energy is then a single point from a fresh start, with its total moment held at a whole number. Where a closed shell on a slab had orbitals that polarise easily, or a narrow gap, a start with opposed moments was tried too, and a triplet if that won, if the gap was narrow or, in r²SCAN+rVV10, if one atom had filled and empty levels close together. A molecule with a small gap was tried at other total moments. Other methods began from r²SCAN+rVV10's moments, and on a slab kept an open shell's total. The lowest state is given, and that search can miss a lower one. The values in HSE06-D3(BJ), rev-vdW-DF2 and RPBE are such single points on r²SCAN+rVV10's structures, and not those methods' own minima or saddles. RPBE has no dispersion term, so can put a state that dispersion binds, as it does a large adsorbed molecule, far too high. Short launches in RPBE start each run, seed its spins, and print the charges of r²SCAN+rVV10's orbitals, which they then hold still. Their energies and forces, of which VASP can warn, aren't used. HSE06's exact exchange is on VASP's coarser grid (PRECFOCK = Fast), which by an estimate puts about 1% of such cases off by 0.02 to 0.05 eV, or over 10% of a small value.", "search": "Paths were searched with the potential PET-MAD (PET-MAD-S 1.6, learned from r²SCAN without spin), with D3(BJ) added. From 2 choices of reacting atoms it relaxed 103 poses with the bonds half made, tried to climb from 9 of them to saddles, and drove the bonds from 10 other starts, and found 5 paths, repeats included. 2 of the lowest paths were then tried in DFT. The record gives one that runs downhill from the gas if there is one, and otherwise the lowest, preferring those without side reactions. Each saddle has a negative curvature in DFT, and was followed down on both sides. A lower path, or another reaction altogether, may exist. Any barrier between the gas and the path's start wasn't searched for in DFT. Beside those counts, a second search from 28 new starts, with another learned potential, offered DFT one further path. The lowest product was also sought by a second search, from new starts.", "clusters": "A value “on a cluster” is the slab's in HSE06-D3(BJ), plus the named method's less HSE06-D3(BJ)'s on CH17ClSi6, which is cut from each structure around the reacting atoms, with H on its 10 cut bonds. A gas is its own cluster. Those runs are PySCF's, all-electron and scalar-relativistic (X2C), with density fitting and no counterpoise correction. The functionals are in x2c-TZVPPall with added diffuse functions, and the VV10 and rVV10 terms are evaluated on densities that were converged without them. CCSD(T) is on restricted Hartree–Fock orbitals in x2c-TZVPPall, with a frozen core, and without the empty natural orbitals that MP2 and HSE06 hardly fill. MP2 adds those orbitals and the step to x2c-QZVPPall with diffuse functions, without extrapolating. Whatever the cluster leaves out, such as most of a molecule's binding by dispersion, stays the hybrid's. As a test of the cut, the change from r²SCAN+rVV10 to HSE06-D3(BJ) in the barrier differs by 0.02 eV between cluster and slab, or 1% of that value. In six steps of deposition, ωB97M-V's values on a cluster lay a mean 0.07 eV (6%) from its values on the whole slab in our DFT code, mostly binding more, and 0.19 eV (25%) for one adsorption.", "zero_point_terms": "They are harmonic, from the vibrations of 15 atoms at and around the reacting bonds, with all the others held. DFT's are from central differences of 0.03 Å, which soften the turning of an X–H, so that a free H₂'s or HF's reads up to about 200i cm⁻¹. "}, "known_errors": ["Where 17 saddles from the same search were set against experiments, mostly for small molecules on silicon and metals, r²SCAN+rVV10's energy from the gas was off by 0.38 eV on average (70% of their mean size), and too low in 16. Against seven measured activation energies of eliminations from silanes, halodisilanes and germanes in the gas, r²SCAN+rVV10 with zero-point terms was off by 0.18 eV on average (8%), and missed our mark on the changes between like reactions (0.28 eV off, or about 100% of their mean size). On those molecules ωB97M-V (7%) and CCSD(T) (5%) met our marks. The highest step of one atom's removal didn't predict the measured activation energies of eight whole etches of Si and SiO₂, and missed our mark. Three of those, all by halogens or their atoms, had a stage for which no path to a stable product was found, and the other five were off by 0.8 eV on average (about 80%). These checks, and any counts of repeated searches, are from calculations in our DFT code, another code. The quickest 26 of 28 steps that were searched afresh in both codes had the same sort of outcome, though in one a search found only a part of the path. Their r²SCAN+rVV10 barriers and other energies differed by a mean 0.018 eV (under 2%), and by at most 0.05 eV but for two reaction energies (0.13 and 0.28 eV), whose searches probably found different products. The other 2 weren't compared.", "In a random 44 steps with a whole barrier, a harder search from another seed moved that by a mean 0.04 eV (3%), and lowered no highest saddle by over 0.05 eV, but in two it found only a barrier 0.3 or 0.5 eV (5 or 48%) higher. Of eight with a partial or stray path, it lowered one by 1.05 eV (75% of those barriers' mean). Of 11 with no barrier, it gave a saddle in one. ", "Energies are electronic ones, extrapolated to no smearing, with no zero-point, thermal or entropy terms and no spin–orbit coupling. They hold for this slab and coverage, and the slab's size wasn't varied for this case."], "reacting_bonds": {"mechanism_searched": "The reacting Si atom gains Cl, and the Si atom from which it parts gains H.", "site_and_mechanism": "directly", "bonds_to_form": ["Si49–Cl88", "Si56–H89"], "bonds_to_break": ["Cl88–H89", "Si49–Si56"]}, "outcome": "One saddle was found on the path.", "values": [{"quantity": "barrier", "definition": "The energy of the saddle less that of the path's start.", "eV": {"r²SCAN+rVV10": 1.79, "CCSD(T) on a cluster": 2.04, "HSE06-D3(BJ)": 1.94, "rev-vdW-DF2": 1.7, "RPBE": 2.03, "ωB97M-V on a cluster": 1.91}, "agreement": "The slab's 3 methods with dispersion span 0.24 eV, or 13% of r²SCAN+rVV10's value.", "zero_point_term_to_add_eV": {"r²SCAN+rVV10": 0.0}}, {"quantity": "saddle's energy from the gas", "definition": "The energy of the saddle less that of the reactants apart. It's negative where the saddle lies below the gas's level.", "eV": {"r²SCAN+rVV10": 1.63, "CCSD(T) on a cluster": 1.89, "HSE06-D3(BJ)": 1.74, "rev-vdW-DF2": 1.53, "RPBE": 2.07, "ωB97M-V on a cluster": 1.75}, "agreement": "The slab's 3 methods with dispersion agree on the sign, and span 0.21 eV, or 13% of r²SCAN+rVV10's value. RPBE, without dispersion, has the same sign as r²SCAN+rVV10.", "zero_point_term_to_add_eV": {"r²SCAN+rVV10": 0.02}}, {"quantity": "reverse barrier", "definition": "The energy of the saddle less that of the path's end.", "eV": {"r²SCAN+rVV10": 0.4, "CCSD(T) on a cluster": 0.45, "HSE06-D3(BJ)": 0.42, "rev-vdW-DF2": 0.35, "RPBE": 0.33, "ωB97M-V on a cluster": 0.45}, "agreement": "The slab's 3 methods with dispersion span 0.07 eV, or 18% of r²SCAN+rVV10's value.", "zero_point_term_to_add_eV": {"r²SCAN+rVV10": -0.04}}, {"quantity": "largest rise", "definition": "Each method's own largest rise from one state to a later one, between the reactants and the products, among the states that it calculated. In r²SCAN+rVV10 it's from the path's start to the saddle.", "eV": {"r²SCAN+rVV10": 1.79, "CCSD(T) on a cluster": 2.04, "HSE06-D3(BJ)": 1.94, "rev-vdW-DF2": 1.7, "RPBE": 2.07, "ωB97M-V on a cluster": 1.91}, "agreement": "The slab's 3 methods with dispersion span 0.24 eV, or 13% of r²SCAN+rVV10's value.", "zero_point_term_to_add_eV": {"r²SCAN+rVV10": 0.0}}, {"quantity": "adsorption energy", "definition": "The energy of the path's start less that of the reactants apart. It's negative where the gas binds, before it reacts. Only places near the reacting sites were searched.", "eV": {"r²SCAN+rVV10": -0.16, "CCSD(T) on a cluster": -0.15, "HSE06-D3(BJ)": -0.2, "rev-vdW-DF2": -0.18, "RPBE": 0.03, "ωB97M-V on a cluster": -0.15}, "agreement": "The slab's 3 methods with dispersion agree on the sign, and span 0.04 eV, or 25% of r²SCAN+rVV10's value.", "zero_point_term_to_add_eV": {"r²SCAN+rVV10": 0.02}}, {"quantity": "reaction energy", "definition": "The energy of the path's end less that of the reactants apart. It's negative where the step releases energy. The product is the minimum in which this path ends, and may not be the lowest.", "eV": {"r²SCAN+rVV10": 1.23, "CCSD(T) on a cluster": 1.44, "HSE06-D3(BJ)": 1.32, "rev-vdW-DF2": 1.18, "RPBE": 1.74, "ωB97M-V on a cluster": 1.3}, "agreement": "The slab's 3 methods with dispersion agree on the sign, and span 0.14 eV, or 11% of r²SCAN+rVV10's value. RPBE, without dispersion, has the same sign as r²SCAN+rVV10.", "zero_point_term_to_add_eV": {"r²SCAN+rVV10": 0.06}}, {"quantity": "reaction energy to the lowest product found", "definition": "The same equation's energy, to the lowest product of a separate search over sites and conformers, which a learned potential proposed and DFT relaxed. No path to that product was calculated. This case's series take this value. Its route or site: directly. In it Si49 is bonded to C84, Cl88, Si56 and Si46; Si58 is bonded to H81, H89, Si40 and Si51; Cl88 is bonded to Si49; H89 is bonded to Si58.", "eV": {"r²SCAN+rVV10": 0.82, "HSE06-D3(BJ)": 0.81, "rev-vdW-DF2": 0.81, "RPBE": 1.5}, "agreement": "The slab's 3 methods with dispersion agree on the sign, and span 0.01 eV, or 1% of r²SCAN+rVV10's value. RPBE, without dispersion, has the same sign as r²SCAN+rVV10."}], "rate_constants": {"about": "log₁₀ of rates in s⁻¹ over one saddle at one site, by harmonic transition-state theory. Each takes its method's energies, and r²SCAN+rVV10's quantum vibrations of the atoms that the zero-point terms cover, with those under 50 cm⁻¹ raised to that. The spread is that of the methods with dispersion. It isn't the whole error, since tunnelling, other paths, anharmonic motion and the other atoms' entropy are left out. None is given where a barrier is too low for the theory, or from a molecule that the method binds by under 3kT. They haven't been checked against measurements, and aren't rates of growth or etching.", "tables": [{"of": "From the gas over the saddle. It's for a free site and an ideal gas at 1 Torr, and holds while adsorbed molecules mostly desorb again. None is given where they would mostly fill the site.", "rates": [{"celsius": 25, "log10_per_second": {"r²SCAN+rVV10": -25.2, "CCSD(T) on a cluster": -29.6, "HSE06-D3(BJ)": -27.1, "rev-vdW-DF2": -23.5, "RPBE": -32.7, "ωB97M-V on a cluster": -27.3}, "spread_in_decades": 6.1}, {"celsius": 250, "log10_per_second": {"r²SCAN+rVV10": -13.2, "CCSD(T) on a cluster": -15.8, "HSE06-D3(BJ)": -14.3, "rev-vdW-DF2": -12.3, "RPBE": -17.5, "ωB97M-V on a cluster": -14.5}, "spread_in_decades": 3.5}, {"celsius": 600, "log10_per_second": {"r²SCAN+rVV10": -6.8, "CCSD(T) on a cluster": -8.3, "HSE06-D3(BJ)": -7.4, "rev-vdW-DF2": -6.2, "RPBE": -9.3, "ωB97M-V on a cluster": -7.5}, "spread_in_decades": 2.1}]}, {"of": "From the path's start over the saddle. The molecule can desorb instead, so this doesn't rank gases by how readily they react.", "rates": [{"celsius": 25, "log10_per_second": {"r²SCAN+rVV10": -18.7, "CCSD(T) on a cluster": -23.0, "HSE06-D3(BJ)": -21.2, "rev-vdW-DF2": -17.2, "RPBE": null, "ωB97M-V on a cluster": -20.7}, "spread_in_decades": 5.8}, {"celsius": 250, "log10_per_second": {"r²SCAN+rVV10": -5.9, "CCSD(T) on a cluster": null, "HSE06-D3(BJ)": -7.3, "rev-vdW-DF2": -5.0, "RPBE": null, "ωB97M-V on a cluster": null}}]}, {"of": "Backwards from the path's end over the saddle.", "rates": [{"celsius": 25, "log10_per_second": {"r²SCAN+rVV10": 6.9, "CCSD(T) on a cluster": 6.0, "HSE06-D3(BJ)": 6.4, "rev-vdW-DF2": 7.7, "RPBE": 8.0, "ωB97M-V on a cluster": 5.9}, "spread_in_decades": 1.8}, {"celsius": 250, "log10_per_second": {"r²SCAN+rVV10": 9.6, "CCSD(T) on a cluster": 9.1, "HSE06-D3(BJ)": 9.4, "rev-vdW-DF2": 10.1, "RPBE": 10.3, "ωB97M-V on a cluster": 9.1}, "spread_in_decades": 1.0}, {"celsius": 600, "log10_per_second": {"r²SCAN+rVV10": 11.1, "CCSD(T) on a cluster": 10.8, "HSE06-D3(BJ)": 10.9, "rev-vdW-DF2": 11.4, "RPBE": 11.5, "ωB97M-V on a cluster": 10.8}, "spread_in_decades": 0.6}]}]}, "states": {"about": "All of these are r²SCAN+rVV10's, unless a key names another method. An atom's number is its place in the cell, and a bonded neighbour is any atom within about 1.3 times the sum of the covalent radii, which at a saddle can be a mere contact. Energies count from the surface before the step, with any arriving gas far away. An imaginary wavenumber is from DFT's curvature along a direction that the optimiser's model gave, so its size is roughly a lower limit. Stiff vibrations are the harmonic ones above 1300 cm⁻¹, of the atoms around the reacting bonds alone. A slab's gap and edges are those of the whole thin slab at its k-points, surface states and underside included, so they aren't the material's own. Those points omit Γ, so they can overstate even the slab's gap, and serve only to compare states. Where a molecule has no bound empty level, its LUMO is a state of its box. The dipole is the whole cell's, and is positive where its positive end is on top. Bader's charges are left out where their basins were doubtful, and on a slab with covalent bonds between like atoms, where their signs can mislead. Hirshfeld's are on another scale, and are usually several times smaller. ", "in_order": [{"state": "the surface before the step", "is": "a minimum", "lengths_Å": {"Si49–Si56": 2.34}, "stiff_vibrations_per_cm": [1433, 1434, 2135, 2137, 2141, 3017, 3102, 3117], "bonded_neighbours_Å": {"Si49": "C84 1.89, Si58 2.34, Si56 2.34, Si46 2.36", "Si56": "H79 1.50, Si38 2.34, Si49 2.34, Si53 2.35"}, "hirshfeld_charges_e": {"Si49": 0.11, "Si56": 0.06}, "gap_eV": {"r²SCAN+rVV10": 2.07, "HSE06-D3(BJ)": 2.51}, "band_edges_from_the_vacuum_eV": {"r²SCAN+rVV10": {"highest_filled": -5.19, "lowest_empty": -3.11}, "HSE06-D3(BJ)": {"highest_filled": -5.43, "lowest_empty": -2.92}}, "dipole_e_Å": 0.08}, {"state": "the arriving gas", "is": "a molecule of HCl", "lengths_Å": {"Cl88–H89": 1.28}, "stiff_vibrations_per_cm": [2979], "bonded_neighbours_Å": {"Cl88": "H89 1.28", "H89": "Cl88 1.28"}, "hirshfeld_charges_e": {"Cl88": -0.11, "H89": 0.11}, "homo_lumo_gap_eV": {"r²SCAN+rVV10": 7.79, "HSE06-D3(BJ)": 8.3}}, {"state": "the path's start", "is": "a minimum", "energy_eV": -0.16, "lengths_Å": {"Si49–Cl88": 4.43, "Si56–H89": 3.06, "Cl88–H89": 1.29, "Si49–Si56": 2.34}, "bonded_neighbours_Å": {"Si49": "C84 1.88, Si58 2.34, Si56 2.34, Si46 2.37", "Si56": "H79 1.50, Si38 2.34, Si49 2.34, Si53 2.35", "Cl88": "H89 1.29", "H89": "Cl88 1.29"}, "hirshfeld_charges_e": {"Si49": 0.11, "Si56": 0.06, "Cl88": -0.09, "H89": 0.09}, "gap_eV": {"r²SCAN+rVV10": 2.07, "HSE06-D3(BJ)": 2.51}, "dipole_e_Å": -0.13}, {"state": "the saddle", "is": "a saddle", "energy_eV": 1.63, "lengths_Å": {"Si49–Cl88": 2.8, "Si56–H89": 1.61, "Cl88–H89": 2.11, "Si49–Si56": 2.88}, "angles_deg": {"H89–Cl88–Si49": 35, "Si56–Si49–Cl88": 75, "Cl88–H89–Si56": 138, "Si49–Si56–H89": 27}, "imaginary_wavenumber_per_cm": 272, "bonded_neighbours_Å": {"Si49": "H89 1.63, C84 1.86, Si58 2.33, Si46 2.47, Si56 2.88", "Si56": "H79 1.49, H89 1.61, Si53 2.32, Si38 2.32, Si49 2.88", "Cl88": "none", "H89": "Si56 1.61, Si49 1.63"}, "hirshfeld_charges_e": {"Si49": 0.22, "Si56": 0.15, "Cl88": -0.32, "H89": -0.05}, "gap_eV": {"r²SCAN+rVV10": 1.96, "HSE06-D3(BJ)": 2.41}, "dipole_e_Å": -0.58}, {"state": "the path's end", "is": "a minimum", "energy_eV": 1.23, "lengths_Å": {"Si49–Cl88": 2.22, "Si56–H89": 1.55, "Cl88–H89": 2.69, "Si49–Si56": 3.11}, "bonded_neighbours_Å": {"Si49": "H89 1.64, C84 1.87, Cl88 2.22, Si58 2.32, Si46 2.66", "Si56": "H79 1.48, H89 1.55, Si53 2.31, Si38 2.31", "Cl88": "Si49 2.22", "H89": "Si56 1.55, Si49 1.64"}, "hirshfeld_charges_e": {"Si49": 0.24, "Si56": 0.17, "Cl88": -0.17, "H89": -0.09}, "gap_eV": {"r²SCAN+rVV10": 1.84, "HSE06-D3(BJ)": 2.27}, "dipole_e_Å": -0.17, "other_bonds_since_the_reactants": "Si49–H89 formed"}]}, "structures": {"about": "Positions in Å of the reacting groups and the atoms that hold them, with the vacuum along +z. The minima and saddles are r²SCAN+rVV10's. The slab is periodic in its plane, so two bonded atoms may be printed a cell apart.", "the path's start": "Si38 3.84 6.81 12.93; Si46 5.76 2.73 13.01; Si49 5.77 4.11 14.94; Si53 1.92 4.09 14.87; Si56 3.84 5.44 14.83; Si58 7.69 5.45 14.86; H79 3.79 6.35 16.03; C84 5.74 3.17 16.57; Cl88 5.52 6.61 18.59; H89 4.85 6.57 17.49", "the saddle": "Si38 3.86 6.82 12.89; Si46 5.74 2.84 13.09; Si49 5.98 4.10 15.19; Si53 1.89 4.01 14.84; Si56 3.56 5.62 14.85; Si58 7.82 5.51 14.92; H79 3.28 6.57 15.95; C84 5.81 2.80 16.51; Cl88 5.82 5.72 17.48; H89 4.90 5.23 15.64", "the path's end": "Si38 3.81 6.87 12.85; Si46 5.81 2.86 13.19; Si49 6.05 4.14 15.51; Si53 1.85 4.05 14.84; Si56 3.46 5.70 14.81; Si58 7.85 5.49 14.92; H79 3.42 6.58 16.00; C84 5.91 2.58 16.53; Cl88 5.60 5.39 17.30; H89 4.74 4.84 14.81"}, "run_times": ["relaxations with the learned potential PET-MAD and D3(BJ) (87 atoms): 77 s on 8 vCPUs (AMD EPYC).", "search for the step's paths with the learned potential PET-MAD and D3(BJ) (89 atoms): 1,623 s on 16 vCPUs (AMD EPYC).", "starts for a second search with the learned potential PET-MAD and D3(BJ) (89 atoms): 370 s on 8 vCPUs (AMD EPYC).", "searches for saddles and their ends with a learned potential, and not DFT (89 atoms): 79 s on one shared H100.", "single points on a second search's paths with the learned potential PET-MAD and D3(BJ) (89 atoms): 35 s on 4 vCPUs (AMD EPYC).", "search for the lowest product with the learned potential PET-MAD and D3(BJ) (89 atoms): 338 s on 16 vCPUs (AMD EPYC).", "first guesses at the step's saddles with the learned potential PET-MAD and D3(BJ) (89 atoms): 418 s on 16 vCPUs (AMD EPYC).", "relaxations with a learned potential, and not DFT (89 atoms): 69 s on one shared H100.", "checks of the proposed structures with the learned potential PET-MAD and D3(BJ) (89 atoms): 22 s on 8 vCPUs (AMD EPYC).", "single points of a molecule or a capped cluster in HSE06-D3(BJ), ωB97M-V, r²SCAN+rVV10, in a triple-zeta basis, in PySCF, 5 runs (2 to 25 atoms): 6 to 255 s each on 8 vCPUs (AMD EPYC, Intel Xeon).", "CCSD(T) of a molecule or a capped cluster in a triple-zeta basis, with MP2 in a quadruple-zeta one, in PySCF, 4 runs (23 to 25 atoms): 417 to 840 s each on 16 vCPUs (AMD EPYC, Intel Xeon).", "CCSD(T) of a molecule or a capped cluster in a triple-zeta basis, with MP2 in a quadruple-zeta one, in PySCF (2 atoms): 8 s on 8 vCPUs (AMD EPYC)."]}